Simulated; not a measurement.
{"formula": "K2CdNiF6", "space_group": "Fm-3m", "property": "effective masses", "method": {"name": "r²SCAN+U without spin–orbit coupling or phonons, as the bare bands' conductivity masses, averaged over each edge's carriers at 300 K", "program": "The DFT code and BoltzTraP2 26.3.1", "known_error": "We have no test on magnets, whose masses depend strongly on the functional and the U."}, "notes": ["The distance to the next band is the least at one k-point, among the states within 0.1 eV of the edge.", "The masses are averaged over magnetic domains.", "The moments are held in their order, which a real crystal may have lost at 300 K. Another order, even of nearly the same energy, can halve or double a heavy mass.", "These masses can depend strongly on the U, and with the same U two codes differed by a quarter in one of our tests. Real carriers in such a crystal may hop as small polarons, which are left out.", "The remaining notes are on the crystal's structure and ground state.", "In our tests on five chlorides and bromides, the gap in r²SCAN with a U was up to 1.5 eV too narrow. We have tested no fluoride, whose gap may be several eV too narrow.", "r²SCAN+U can choose the wrong magnetic order, or give one to a crystal that really has none."], "caution": "The crystal's structure or ground state is in some doubt; see the notes after the results.", "structure": {"cell": {"a": 8.383}, "sites": [["K", "8c", 0.25, 0.25, 0.25], ["Cd", "4a", 0, 0, 0], ["Ni", "4b", 0.5, 0.5, 0.5], ["F", "24e", 0.2618, 0, 0]], "relaxed_in": "r²SCAN+U (U = 2.4 eV on Ni)", "starting_structure": "a guess, made by putting other elements into a known structure and scaling its cell"}, "values": {"electron_mass_mₑ": 0.52, "electron_density_of_states_mass_mₑ": 0.51, "effective_density_of_conduction_states_at_300_K_per_cm3": 9.2e+18, "distance_to_the_next_conduction_band_of_its_spin_eV": 0.56, "hole_mass_mₑ": 1.2, "hole_density_of_states_mass_mₑ": 2.5, "effective_density_of_valence_states_at_300_K_per_cm3": 9.7e+19, "distance_to_the_next_valence_band_of_its_spin_eV": 0.35}, "ground_state": {"method": "r²SCAN+U", "program": "dft", "energy_above_hull_meV_per_atom": 13, "magnetic_order": "antiferromagnetic"}, "notes_on_the_results": {"notes": ["The magnetic cell is twice as large as the crystal's primitive cell. That folds the bands, so the next band can be the same one, brought from another wavevector.", "The remaining notes are on the crystal's structure and ground state.", "In rougher runs, whose k-points may differ, another magnetic order lies only 1.1 meV per Ni above the one that is given, and has a gap in r²SCAN+U that is about 0.3 eV wider."]}, "run_times": {"this_property": ["r²SCAN+U single point with band energies, 6 runs (20 atoms, 216 k-points, spin-polarised): from 15 s (bands at 1 k-point) to 74 s (bands at 320 k-points) on 16 vCPUs, summing to 4.0 min.", "BoltzTraP2, band interpolation and Boltzmann transport (20 atoms, 10 bands, 223 irreducible k-points): 5 s on 4 vCPUs (AMD EPYC).", "Together these used 64 vCPU-minutes."]}}